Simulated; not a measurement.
{"formula": "V2MnPd9", "space_group": "P4/mmm", "property": "orbital make-up of the electronic states", "method": {"name": "r²SCAN, with Löwdin's projections of the states", "program": "our DFT code", "known_error": "In our tests on 61 crystals, our DFT code and VASP agreed within 0.05 eV on a centre and 1 point on a share nine times in ten, but another choice of orbitals often changes a share by 10 to 60% of itself, and typically moves a centre by 0.1 eV, or by 0.3 for an early metal's d and 0.7 for a metal's p."}, "notes": ["Our DFT code projects the states on free atoms' orbitals, made orthogonal by Löwdin's method, and our own script averages over energy, so counts and shares are approximate.", "A shell's centre is the mean energy of the middle 80% of its filled states, over all its element's atoms, and its marks are the means around their 10% and 90% points. Its count includes its share of the bonds, so a formally empty shell has one too.", "Energies are from the Fermi level, and states are counted down to −12 eV, or −17 for V 3d. A shell may have gaps between its marks, so its centre is a mean and needn't be a level. Weight in a distant band can pull a mark far out, and the centre too.", "Densities of states are of both spins, and are converged to about 5%, except beside narrow peaks and in dips. Those at the Fermi level are averaged over about 0.1 eV, so beside a steep edge they take in its tail.", "The rest of the states lies in shells that aren't named, such as most elements' outer s, or in no orbital, as between the atoms. Most metals' empty p shells aren't projected on, so their neighbours' counts and shares take in part of that weight.", "The remaining notes are on the crystal's structure and ground state.", "r²SCAN can give a metal moments that are too large, or that the real one lacks, and can choose the wrong order."], "values": {"filled_shells": {"V 3d": {"electrons_per_atom": 3.7, "centre_eV": -1.99, "lower_mark_eV": -4.7, "upper_mark_eV": -0.2}, "Mn 3d": {"electrons_per_atom": 5.4, "centre_eV": -3.03, "lower_mark_eV": -4.7, "upper_mark_eV": -1.2}, "Pd 4d": {"electrons_per_atom": 9.3, "centre_eV": -2.96, "lower_mark_eV": -4.9, "upper_mark_eV": -0.9}}, "states_at_the_fermi_level_per_eV_per_atom": 0.71, "mean_states_per_eV_per_atom_in_ranges_from_the_fermi_level": {"−1.5 to 0 eV": 1.16, "−0.3 to 0 eV": 1.1, "0 to 0.3 eV": 0.57, "0 to 1.5 eV": 0.63}, "shares_at_the_fermi_level_percent": {"Pd 4d": 56, "V 3d": 32, "Mn 3d": 1, "the rest": 10}, "states_at_the_fermi_level_per_eV_per_atom_of_its_element": {"V 3d": 1.38, "Mn 3d": 0.13, "Pd 4d": 0.53}}, "structure": {"cell": {"a": 3.867, "c": 11.78}, "sites": [["V", "2g", 0, 0, 0.3295], ["Mn", "1a", 0, 0, 0], ["Pd", "1c", 0.5, 0.5, 0], ["Pd", "2e", 0, 0.5, 0.5], ["Pd", "2h", 0.5, 0.5, 0.3358], ["Pd", "4i", 0, 0.5, 0.1718]], "relaxed_in": "r²SCAN", "starting_structure": "a calculated one from the Alexandria database"}, "ground_state": {"method": "r²SCAN", "program": "our DFT code", "energy_above_hull_meV_per_atom": 6, "magnetic_order": "antiferromagnetic"}, "notes_on_the_results": {"notes": ["Within 1.5 eV of the Fermi level the density of states, per eV and atom and averaged over about 0.1 eV, is highest (1.44) at the lower end of that range. Within 1.5 eV of the Fermi level it is lowest (0.47) at +0.65 eV."]}, "run_times": {"this_property": ["Our DFT code, r²SCAN single point with density of states (24 atoms, 7×7×7 k-mesh, 13×13×13 k-mesh for the density of states, spin-polarised): 5.6 min on 16 vCPUs (AMD EPYC)."]}}